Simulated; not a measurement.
{"formula": "Na2CeVO4", "space_group": "P2/m", "property": "magnetic ordering temperature, exchange couplings and magnons", "method": {"name": "r²SCAN+U (U = 1 eV on Ce and 1 eV on V) fit to collinear orders' energies, with a classical Monte Carlo", "program": "The DFT code and UppASD 6.0.2", "known_error": "On oxides and fluorides with a U it was mostly too low, and came within a quarter of the measured ordering temperature for 7 of 9 in our first test but only 1 of 11 in a second, where it gave 0.1 to 2 times the measured one, and it was far too high for a ferromagnetic iodide."}, "notes": ["These values belong to the calculated collinear order, which may well not be the real one, and another order would have others.", "The couplings are from the energies of collinear orders, with the relaxed crystal held. 20 runs were made, in cells of up to 32 atoms. The k-meshes have 45 to 105 points.", "The magnons are from linear spin-wave theory without anisotropy.", "The Curie–Weiss temperature is much rougher than an ordering temperature, and can have the wrong sign where couplings compete.", "A coupling's neighbours are the number of such pairs that an atom of its first site has, on average.", "With the same couplings, quantum spins S would have mean-field and Curie–Weiss temperatures (S + 1)/S times as large as these classical ones.", "With a U the couplings and magnons may still be too strong. Classical spins order too low, which can hide that in the temperature.", "The remaining notes are on the crystal's structure and ground state.", "In our tests on oxides, the gap in r²SCAN with a U missed measured ones by 0.5 eV on average, and was about as often too wide as too narrow.", "r²SCAN+U can choose the wrong magnetic order, or give one to a crystal that really has none."], "caution": "Some of these results are doubtful; see the notes after them.", "values": {"neel_temperature_K": 40, "mean_field_temperature_K": 68, "curie_weiss_temperature_K": 48, "model_keeps_the_order": true, "magnon_bandwidth_meV": 22, "fastest_magnon_speed_km_per_s": 3.5, "slowest_magnon_speed_km_per_s": 0.19, "mean_spins_with_what_they_induce_μB": {"V": 3.0}, "chief_couplings": [{"pair": "V–V", "distance_Å": 3.39, "neighbours": 2, "spins": "opposed", "J_meV": -1.76}, {"pair": "V–V", "distance_Å": 5.5, "neighbours": 2, "spins": "opposed", "J_meV": 0.56}, {"pair": "V–V", "distance_Å": 5.79, "neighbours": 2, "spins": "parallel", "J_meV": -0.1}, {"pair": "V–V", "distance_Å": 6.46, "neighbours": 4, "spins": "parallel", "J_meV": 3.86}, {"pair": "V–V", "distance_Å": 6.71, "neighbours": 4, "spins": "opposed", "J_meV": -0.06}, {"pair": "V–V", "distance_Å": 6.77, "neighbours": 2, "spins": "parallel", "J_meV": -0.15}]}, "structure": {"cell": {"a": 5.5, "b": 3.387, "c": 5.792, "beta": 108.42}, "sites": [["Na", "1a", 0, 0, 0], ["Na", "1e", 0.5, 0.5, 0], ["Ce", "1f", 0, 0.5, 0.5], ["V", "1g", 0.5, 0, 0.5], ["O", "2m", 0.2474, 0, 0.7196], ["O", "2n", 0.2746, 0.5, 0.2898]], "relaxed_in": "r²SCAN+U (U = 1 eV on Ce and 1 eV on V)", "starting_structure": "a calculated one from the Alexandria database"}, "ground_state": {"method": "r²SCAN+U", "program": "dft", "energy_above_hull_meV_per_atom": 108, "magnetic_order": "antiferromagnetic", "kind_of_order_is_decided_in_this_method": false}, "notes_on_the_results": {"notes": ["They are fitted to E = −Σ J e·e over pairs of unit vectors, so a positive J favours parallel spins. There are 7 couplings, out to 6.8 Å, which take in those of longer bonds. Of the couplings, 1 is too small to tell from none, and taken as none. The fit misses the energies by 0.08 meV per spin, where those energies span 19 meV per spin.", "All of one atom's couplings add up to: V +17.6 meV. In such a sum each counts as positive where it favours this order. In the model, parallel spins lie 2.7 meV per spin above this order, with the structure held.", "In the model this order is stable against every small turn, so no spiral, canting or other order lies lower.", "In one direction its order has next to no stiffness, since its layers or chains are hardly coupled or since couplings cancel, and a lone layer or chain of such spins never quite orders. So the Monte Carlo's figure is only an estimate: the temperature at which the order spreads across the finite sample that was simulated, or across one of its layers. Whether and where the real crystal orders would depend on its anisotropy and on quantum fluctuations, which are left out.", "The remaining notes are on the crystal's structure and ground state.", "The magnetic order is undecided, since the lowest states are too close to rank with confidence.", "The gap depends on the order: in r²SCAN+U and on the same k-points, another state, with a net moment of 3.0 μB per formula unit, has a gap that is 0.40 eV narrower."]}, "run_times": {"this_property": ["r²SCAN+U single point, 20 runs (spin-polarised): from 11 s (16 atoms, 105 k-points) to 2.0 min (32 atoms, 45 k-points) on 16 vCPUs, summing to 10 min.", "UppASD, classical Heisenberg Monte Carlo temperature scan with the model's ground state and spin waves (2 spins and 16 couplings per cell, supercells of some thousands of spins): 27 s on 16 vCPUs (AMD EPYC).", "Together these used 2.9 vCPU-hours."]}}